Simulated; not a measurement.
{"formula": "BaLaAuTe2Se", "space_group": "Cmcm", "property": "Bader charges", "method": {"name": "r²SCAN+rVV10, with Bader's analysis of the density", "program": "our DFT code", "known_error": "In our tests on over 100 crystals, our DFT code's and VASP's mean charges of an element differed by 0.01 e in the median, and by about 0.3 e at most, in perchlorates, where our DFT code's match a calculation with all the electrons."}, "notes": ["A Bader charge is not an oxidation state: in a salt it's usually smaller, and in an alloy it also counts how the atoms share the space.", "Our own script averages the atoms' charges, and gives any maximum of the density on a bond between two like atoms of a non-metal or metalloid to those atoms.", "The values leave out spin–orbit coupling.", "The remaining notes are on the crystal's structure and ground state.", "Without spin–orbit coupling, a narrow gap in r²SCAN+rVV10 of a compound of Sb, Te, Hg or Tl can be too wide as well as too narrow.", "With spin–orbit coupling a gap in r²SCAN+rVV10 is usually too narrow, so it needn't be nearer the real one than the gap without."], "values": {"mean_charges_e": {"Ba": 1.43, "La": 1.76, "Au": -0.33, "Te": -0.94, "Se": -0.97}, "mean_basin_volumes_Å3": {"Ba": 27.8, "La": 22.2, "Au": 26.2, "Te": 40.9, "Se": 30.3}}, "structure": {"cell": {"a": 4.509, "b": 14.891, "c": 11.219}, "sites": [["Ba", "4c", 0, 0.2661, 0.25], ["La", "4a", 0, 0, 0], ["Au", "4c", 0, 0.5305, 0.25], ["Te", "8f", 0, 0.3518, 0.5605], ["Se", "4c", 0, 0.9263, 0.25]], "relaxed_in": "r²SCAN+rVV10", "starting_structure": "a calculated one from the Open Quantum Materials Database"}, "ground_state": {"method": "r²SCAN+rVV10", "program": "our DFT code", "energy_above_hull_meV_per_atom": 19, "magnetic_order": "none"}, "run_times": {"this_property": ["Our DFT code, r²SCAN+rVV10 single point with Bader charges (12 atoms, 120 k-points): 38 s on 4 vCPUs (AMD EPYC)."]}}